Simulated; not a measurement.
{"formula": "V5CrFe2", "space_group": "I4/mmm", "property": "electric field gradients and quadrupole couplings", "method": {"name": "r²SCAN", "program": "dft", "known_error": "In our tests on 74 crystals, none a known magnet or with a U, 83 quadrupole couplings lay typically 10% from the measured ones, but small ones can be far off, and in four salts with nearly degenerate d orbitals Fe's Mössbauer splittings were mostly 1.6 to 3 times too large."}, "notes": ["The gradients are for atoms at rest. Vzz is the tensor's principal value of largest size. A coupling is the size of eQVzz/h, for the isotope's tabulated quadrupole moment Q (Stone, IAEA, INDC(NDS)-0833, 2021). A site's number counts its element's sites in the structure's order.", "The gradients are those of the magnetic state, whose order, uneven filling of the orbitals or slight distortion can give a site a gradient or an asymmetry that the structure's symmetry forbids. Where it makes a site's atoms differ, the largest is given. An NQR line leaves out the hyperfine field of that order, which would split it.", "The remaining notes are on the crystal's structure and ground state.", "r²SCAN can give a metal moments that are too large, or that the real one lacks, and can choose the wrong order."], "caution": "Some of these results are doubtful; see the notes after them.", "values": {"sites": {"V1": {"Vzz_1e21_V_per_m2": 1.83, "asymmetry": 0.0, "Vzz_axis": "along c", "isotope": "51V", "quadrupole_coupling_size_MHz": 2.31, "highest_NQR_line_MHz": 0.494}, "V2": {"Vzz_1e21_V_per_m2": 0.69, "asymmetry": 0.74, "Vzz_axis": "along c", "isotope": "51V", "quadrupole_coupling_size_MHz": 0.865, "highest_NQR_line_MHz": 0.175}, "Cr": {"Vzz_1e21_V_per_m2": 2.18, "asymmetry": 0.0, "isotope": "53Cr", "quadrupole_coupling_size_MHz": 7.89, "highest_NQR_line_MHz": 3.95}, "Fe": {"Vzz_1e21_V_per_m2": -3.05, "asymmetry": 0.0}}}, "structure": {"cell": {"a": 4.176, "c": 11.67}, "sites": [["V", "2a", 0, 0, 0], ["V", "8g", 0, 0.5, 0.1256], ["Cr", "2b", 0, 0, 0.5], ["Fe", "4e", 0, 0, 0.2506]], "relaxed_in": "r²SCAN", "starting_structure": "a calculated one from the Alexandria database"}, "ground_state": {"method": "r²SCAN", "program": "dft", "energy_above_hull_meV_per_atom": 0, "magnetic_order": "ferrimagnetic"}, "notes_on_the_results": {"notes": ["By Löwdin's projections, V1's d orbitals hold 4.08 electrons, and dxy + dx²−y² − (dxz + dyz)/2 − dz² is −0.04, with z along the axis of Vzz; V2's d orbitals hold 3.96 electrons, and dxy + dx²−y² − (dxz + dyz)/2 − dz² is +0.02, with z along the axis of Vzz. These counts move charge from anions to cations, so they compare only between sites with like neighbours, and to about 0.03 electron. A positive imbalance makes Vzz more positive, but uneven p orbitals, which aren't counted, often outweigh it.", "At Cr and Fe, a coarser mesh of k-points may change the gradient by up to a quarter, or by 0.04 × 10²¹ V/m² where it is small."]}, "run_times": {"this_property": ["r²SCAN single point with electric field gradients, 2 runs (8 atoms, spin-polarised): 44 s (1,944 k-points) and 76 s (4,000 k-points) on 16 vCPUs (AMD EPYC).", "r²SCAN single point (8 atoms, 864 k-points, spin-polarised): 87 s on 4 vCPUs (AMD EPYC).", "Together these used 38 vCPU-minutes."]}}